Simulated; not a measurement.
{"formula": "Ca3Pt9GeB2", "space_group": "P-3m1", "property": "electric field gradients and quadrupole couplings", "method": {"name": "r²SCAN", "program": "dft", "known_error": "These runs use's own PAW data, which differ from the ground state's."}, "notes": ["The gradients are for atoms at rest. Vzz is the tensor's principal value of largest size. A coupling is the size of eQVzz/h, for the isotope's tabulated quadrupole moment Q (Stone, IAEA, INDC(NDS)-0833, 2021). A site's number counts its element's sites in the structure's order.", "Spin–orbit coupling is left out, which can move the gradients at and beside Pt. In our tests it moved some heavy elements' by next to nothing, and Bi's in Bi₂Se₃ by over half."], "caution": "Some of these results are doubtful; see the notes after them.", "structure": {"cell": {"a": 5.722, "c": 9.029}, "sites": [["Ca", "1a", 0, 0, 0], ["Ca", "2d", "1/3", "2/3", 0.3956], ["Pt", "3e", 0.5, 0, 0], ["Pt", "6i", 0.1626, 0.8374, 0.7137], ["Ge", "1b", 0, 0, 0.5], ["B", "2d", "1/3", "2/3", 0.8488]], "relaxed_in": "r²SCAN", "starting_structure": "a calculated one from the Alexandria database"}, "values": {"sites": {"Ca1": {"Vzz_1e21_V_per_m2": 0.58, "asymmetry": 0.0, "isotope": "43Ca", "quadrupole_coupling_size_MHz": 0.569, "highest_NQR_line_MHz": 0.122}, "Ca2": {"Vzz_1e21_V_per_m2": 1.54, "asymmetry": 0.0, "isotope": "43Ca", "quadrupole_coupling_size_MHz": 1.52, "highest_NQR_line_MHz": 0.325}, "Pt1": {"Vzz_1e21_V_per_m2": -23.0, "asymmetry": 0.65, "Vzz_axis": "at 26° to its shortest bond (to B)"}, "Pt2": {"Vzz_1e21_V_per_m2": -17.7, "asymmetry": 0.12, "Vzz_axis": "at 25° to its shortest bond (to B)"}, "Ge": {"Vzz_1e21_V_per_m2": -10.9, "asymmetry": 0.0, "isotope": "73Ge", "quadrupole_coupling_size_MHz": 51.9, "highest_NQR_line_MHz": 8.65}, "B": {"Vzz_1e21_V_per_m2": -0.25, "asymmetry": 0.0, "isotope": "11B", "quadrupole_coupling_size_MHz": 0.242, "highest_NQR_line_MHz": 0.121}}}, "ground_state": {"method": "r²SCAN", "program": "dft", "energy_above_hull_meV_per_atom": 78, "magnetic_order": "none"}, "notes_on_the_results": {"notes": ["By Löwdin's projections in the DFT code, Pt1's d orbitals hold 8.98 electrons, and dxy + dx²−y² − (dxz + dyz)/2 − dz² is +0.28, with z along the axis of Vzz; Pt2's d orbitals hold 9.01 electrons, and dxy + dx²−y² − (dxz + dyz)/2 − dz² is +0.26, with z along the axis of Vzz. These counts move charge from anions to cations, so they compare only between sites with like neighbours, and to about 0.03 electron. A positive imbalance makes Vzz more positive, but uneven p orbitals, which aren't counted, often outweigh it.", "The gradient at Pt1 and Pt2 is what is left of large parts that cancel.", "At Ca1, Ca2, Ge and B, a coarser mesh of k-points may change the gradient by up to a quarter, or by 0.04 × 10²¹ V/m² where it is small.", "We haven't compared a gradient at Pt1 and Pt2 with measurement, so the known error doesn't cover it."]}, "run_times": {"this_property": ["r²SCAN single point with electric field gradients (15 atoms, 847 k-points): 74 s on 4 vCPUs (Intel Xeon).", "r²SCAN single point with electric field gradients on a coarser k-mesh as a check (15 atoms, 450 k-points): 30 s on 4 vCPUs (Intel Xeon).", "r²SCAN single point (15 atoms, 450 k-points): 26 s on 16 vCPUs (Intel Xeon).", "Together these used 14 vCPU-minutes."]}}